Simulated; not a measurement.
{"formula": "MgCrF6", "space_group": "R-3", "property": "band gap", "method": {"name": "HSE06, without phonons or spin–orbit coupling", "program": "dft", "known_error": "In our tests on 44 magnetic insulators of 3d metals, HSE06 missed the measured gap, mostly an edge of absorption, by 0.7 eV on average, and was usually too wide."}, "notes": ["The least direct gap is taken within one spin.", "HSE06's band edges were sought on its k-mesh, at points where the ground state's bands lie at or near their edges, and where its own levels pointed to a narrower gap. So a place that symmetry doesn't fix is usually taken from those bands, and is only rough.", "Excitations within a partly filled d shell can absorb light far below this gap.", "Coordinates of k are in the reciprocal axes of the conventional cell.", "The remaining notes are on the crystal's structure and ground state.", "r²SCAN+U can choose the wrong magnetic order, or give one to a crystal that really has none."], "structure": {"cell": {"a": 5.018, "c": 13.209}, "sites": [["Mg", "3a", 0, 0, 0], ["Cr", "3b", 0, 0, 0.5], ["F", "18f", 0.0164, 0.3966, 0.2468]], "relaxed_in": "r²SCAN+U (U = 1 eV on Cr)", "starting_structure": "a measured one from the Crystallography Open Database"}, "values": {"band_gap_eV": 3.12, "gap_type": "indirect", "valence_top_at": "near k = (0, 0.58, 0.42)", "conduction_bottom_at": "Γ", "least_direct_gap_eV": 3.29, "least_direct_gap_at": "zone-boundary point k = (0.5, 0, 0.5)", "sizes_of_the_largest_moments_within_atomic_spheres_μB": {"Cr": 1.64}}, "ground_state": {"method": "r²SCAN+U", "program": "dft", "energy_above_hull_meV_per_atom": 0, "band_gap_eV": 1.04, "magnetic_order": "ferromagnetic"}, "notes_on_the_results": {"notes": ["Both edges belong to the majority spin."]}, "run_times": {"this_property": ["HSE06 single point with band energies (8 atoms, 4×4×4 k-mesh, bands at 1 k-point, spin-polarised): 30 s on 16 vCPUs (AMD EPYC)."]}}